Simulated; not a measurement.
{"formula": "Ca5GeSe6", "space_group": "C2/m", "property": "infrared spectrum", "method": {"name": "r²SCAN+rVV10, from the harmonic vibrations at Γ and the Born charges, with the response to a field in r²SCAN", "program": "dft", "known_error": "In our tests of r²SCAN on 200 measured infrared and Raman lines of 41 crystals, half of the frequencies were within 1.6% and nine in ten within 7%, soft ones worst, but no intensity was compared with a measurement."}, "notes": ["By symmetry, the optical modes are 7Ag + 8Bg, seen in Raman spectra alone; and 7Au + 11Bu, seen in infrared spectra alone.", "Only a few kinds of bond are examined in naming a mode's motion, so it may also stretch others.", "The lines are at their harmonic, transverse frequencies. Stability away from Γ wasn't calculated. Intensities are areas, averaged over directions and for a mole of the formula as it's written. A relative one has the largest as 100, and is null where symmetry forbids the line. Brackets give the direction of the field that is absorbed. Only the main shares of the kinetic energy are given.", "The remaining notes are on the crystal's structure and ground state.", "The gap in r²SCAN+rVV10 is typically 20 to 30% too narrow, by our tests."], "caution": "Some of these results are doubtful; see the notes after them.", "structure": {"cell": {"a": 7.191, "b": 12.453, "c": 7.19, "beta": 109.47}, "sites": [["Ca", "2a", 0, 0, 0], ["Ca", "4g", 0, 0.3338, 0], ["Ca", "4h", 0, 0.1667, 0.5], ["Ge", "2d", 0, 0.5, 0.5], ["Se", "4i", 0.2543, 0, 0.7459], ["Se", "8j", 0.2461, 0.3361, 0.7469]], "relaxed_in": "r²SCAN+rVV10", "starting_structure": "a calculated one from the Alexandria database"}, "values": {"infrared_active_lines": 18, "strongest_line_cm-1": 196, "its_intensity_km_per_mol": 802, "total_intensity_km_per_mol": 4236, "highest_polar_longitudinal_frequency_cm-1": 265, "lines": [{"frequency_cm-1": 54, "symmetry": "Bu (⊥ b)", "relative_intensity": 51, "raman_active": false, "kinetic_energy": "Ge 61%, Se 33%"}, {"frequency_cm-1": 64, "symmetry": "Bu (⊥ b)", "relative_intensity": 49, "raman_active": false, "kinetic_energy": "Ge 69%, Se 24%"}, {"frequency_cm-1": 71, "symmetry": "Au (∥ b)", "relative_intensity": 50, "raman_active": false, "kinetic_energy": "Ge 71%, Se 24%"}, {"frequency_cm-1": 105, "symmetry": "Bu (⊥ b)", "relative_intensity": 0, "raman_active": false, "kinetic_energy": "Se 68%, Ca 17%"}, {"frequency_cm-1": 109, "symmetry": "Au (∥ b)", "relative_intensity": 2, "raman_active": false, "kinetic_energy": "Se 76%"}, {"frequency_cm-1": 110, "symmetry": "Bu (⊥ b)", "relative_intensity": 5, "raman_active": false, "kinetic_energy": "Se 74%, Ge 18%"}, {"frequency_cm-1": 111, "symmetry": "Bg", "relative_intensity": null, "raman_active": true, "kinetic_energy": "Se 73%, Ca 27%"}, {"frequency_cm-1": 113, "symmetry": "Ag", "relative_intensity": null, "raman_active": true, "kinetic_energy": "Se 77%, Ca 23%"}, {"frequency_cm-1": 115, "symmetry": "Bg", "relative_intensity": null, "raman_active": true, "kinetic_energy": "Se 84%, Ca 16%"}, {"frequency_cm-1": 118, "symmetry": "Bu (⊥ b)", "relative_intensity": 4, "raman_active": false, "kinetic_energy": "Se 75%, Ca 21%"}, {"frequency_cm-1": 118, "symmetry": "Bg", "relative_intensity": null, "raman_active": true, "kinetic_energy": "Se 80%, Ca 20%"}, {"frequency_cm-1": 125, "symmetry": "Ag", "relative_intensity": null, "raman_active": true, "kinetic_energy": "Se 96%"}, {"frequency_cm-1": 126, "symmetry": "Bg", "relative_intensity": null, "raman_active": true, "kinetic_energy": "Se 95%"}, {"frequency_cm-1": 135, "symmetry": "Ag", "relative_intensity": null, "raman_active": true, "kinetic_energy": "Se 98%"}, {"frequency_cm-1": 142, "symmetry": "Au (∥ b)", "relative_intensity": 2, "raman_active": false, "kinetic_energy": "Se 86%"}, {"frequency_cm-1": 143, "symmetry": "Ag", "relative_intensity": null, "raman_active": true, "kinetic_energy": "Se 94%"}, {"frequency_cm-1": 146, "symmetry": "Au (∥ b)", "relative_intensity": 0, "raman_active": false, "kinetic_energy": "Se 93%"}, {"frequency_cm-1": 161, "symmetry": "Ag", "relative_intensity": null, "raman_active": true, "kinetic_energy": "Se 98%"}, {"frequency_cm-1": 163, "symmetry": "Bu (⊥ b)", "relative_intensity": 29, "raman_active": false, "kinetic_energy": "Ca 91%", "motion": "stretches Ca–Se"}, {"frequency_cm-1": 166, "symmetry": "Au (∥ b)", "relative_intensity": 19, "raman_active": false, "kinetic_energy": "Ca 87%", "motion": "stretches Ca–Se"}, {"frequency_cm-1": 170, "symmetry": "Bg", "relative_intensity": null, "raman_active": true, "kinetic_energy": "Ca 82%, Se 18%", "motion": "stretches Ca–Se"}, {"frequency_cm-1": 175, "symmetry": "Bu (⊥ b)", "relative_intensity": 12, "raman_active": false, "kinetic_energy": "Ca 81%, Se 17%", "motion": "stretches Ca–Se"}, {"frequency_cm-1": 182, "symmetry": "Bg", "relative_intensity": null, "raman_active": true, "kinetic_energy": "Ca 84%, Se 16%", "motion": "stretches Ca–Se"}, {"frequency_cm-1": 186, "symmetry": "Bu (⊥ b)", "relative_intensity": 96, "raman_active": false, "kinetic_energy": "Ca 71%, Se 28%", "motion": "stretches Ca–Se"}, {"frequency_cm-1": 196, "symmetry": "Au (∥ b)", "relative_intensity": 100, "raman_active": false, "kinetic_energy": "Ca 66%, Se 33%", "motion": "stretches Ca–Se"}, {"frequency_cm-1": 197, "symmetry": "Ag", "relative_intensity": null, "raman_active": true, "kinetic_energy": "Ca 69%, Se 31%", "motion": "stretches Ca–Se"}, {"frequency_cm-1": 200, "symmetry": "Bu (⊥ b)", "relative_intensity": 82, "raman_active": false, "kinetic_energy": "Ca 68%, Se 32%", "motion": "stretches Ca–Se"}, {"frequency_cm-1": 207, "symmetry": "Bg", "relative_intensity": null, "raman_active": true, "kinetic_energy": "Ca 73%, Se 27%", "motion": "stretches Ca–Se"}, {"frequency_cm-1": 208, "symmetry": "Bu (⊥ b)", "relative_intensity": 24, "raman_active": false, "kinetic_energy": "Ca 83%", "motion": "stretches Ca–Se"}, {"frequency_cm-1": 210, "symmetry": "Au (∥ b)", "relative_intensity": 0, "raman_active": false, "kinetic_energy": "Ca 85%", "motion": "stretches Ca–Se"}, {"frequency_cm-1": 212, "symmetry": "Ag", "relative_intensity": null, "raman_active": true, "kinetic_energy": "Ca 94%", "motion": "stretches Ca–Se"}, {"frequency_cm-1": 217, "symmetry": "Bg", "relative_intensity": null, "raman_active": true, "kinetic_energy": "Ca 92%", "motion": "stretches Ca–Se"}, {"frequency_cm-1": 250, "symmetry": "Bu (⊥ b)", "relative_intensity": 2, "raman_active": false, "kinetic_energy": "Ca 92%", "motion": "stretches Ca–Se"}]}, "ground_state": {"method": "r²SCAN+rVV10", "program": "dft", "energy_above_hull_meV_per_atom": 40, "magnetic_order": "none"}, "notes_on_the_results": {"notes": ["The second strongest line, at 186 cm⁻¹, is 96% as strong as the strongest, so a small error could make them change places.", "The Born charges, as means over directions and each element's atoms, are 2.36 for Ca, 3.85 for Ge and −2.61 for Se. A line's dipole needn't follow from the mean Born charges, since their principal values run from 1.79 to 2.80 for Ca and from −3.31 to −2.23 for Se."]}, "run_times": {"this_property": ["r²SCAN+rVV10 finite-difference Γ-point phonons with their ground state (12 atoms, 60 k-points): 3.5 min on 16 vCPUs (Intel Xeon).", "r²SCAN DFPT permittivity and Born charges with their ground state (12 atoms, 60 k-points, further k-points of its own for the field's response): 19 s on 16 vCPUs (AMD EPYC).", "Together these used 62 vCPU-minutes."]}}